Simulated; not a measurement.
{"formula": "TiPt6Zn", "space_group": "P4/mmm", "property": "relaxed structure and formation energy", "method": {"name": "r²SCAN", "program": "our DFT code", "known_error": "On alloys and other crystals with few anions or none in our tests, it missed measured formation enthalpies by 0.05 eV per atom and volumes by 1.5% on average. Its competing phases and elements may have used any of our builds. Put on one zero, their energies agreed within 0.13 meV per atom in nine of ten, but about one magnetic run in fifty ended in another state."}, "notes": ["A learned potential took the relaxation's first steps, and DFT finished it. No distortion of lower symmetry was looked for, except any that an order of spins or orbitals brings, so the crystal may be unstable against one.", "The values with spin–orbit coupling rest on a further run, with no atom moved. All the others leave it out. In our tests on six compounds, our DFT code and VASP differed by 0.01 eV per atom on average in the coupling's effect on the formation energy.", "The hull is built from a list of measured and predicted phases of these elements, in the same method. Most of those were relaxed by a learned potential and then loosely by DFT, which in a few left the potential's cell as it was.", "In our tests the cohesive energies of 22 transition metals missed by 0.4 eV per atom on average, and a compound carries its elements' errors in proportion.", "The states at the Fermi level are averaged over about 0.1 eV.", "A label such as Pt1 counts that element's sites, in the structure's order.", "The formation energy is relative to ω-Ti (lower in r²SCAN than its usual form), fcc Pt and hcp Zn.", "Our list of phases has no other structure of this formula, so none was compared."], "structure": {"cell": {"a": 3.915, "c": 7.766}, "sites": [["Ti", "1a", 0, 0, 0], ["Pt", "1c", 0.5, 0.5, 0], ["Pt", "1d", 0.5, 0.5, 0.5], ["Pt", "4i", 0, 0.5, 0.2469], ["Zn", "1b", 0, 0, 0.5]], "relaxed_in": "r²SCAN", "before_relaxation": {"source": "a calculated one from the Alexandria database", "space_group": "P4/mmm", "cell": {"a": 3.944, "c": 7.843}, "sites": [["Ti", "1a", 0, 0, 0], ["Pt", "1c", 0.5, 0.5, 0], ["Pt", "1d", 0.5, 0.5, 0.5], ["Pt", "4i", 0, 0.5, 0.2462], ["Zn", "1b", 0, 0, 0.5]]}}, "values": {"formation_energy_eV_per_atom": -0.703, "energy_above_hull_meV_per_atom": 0, "cohesive_energy_eV_per_atom": 5.73, "band_gap_eV": 0.0, "states_at_fermi_level_per_eV_per_atom": 0.66, "unenhanced_sommerfeld_coefficient_mJ_per_K2_per_mol_of_atoms": 1.56, "density_g_per_cm3": 17.91, "volume_Å3_per_atom": 14.88, "magnetic_order": "none", "formation_energy_with_spin_orbit_eV_per_atom": -0.68, "band_gap_with_spin_orbit_eV": 0.0, "states_at_fermi_level_with_spin_orbit_per_eV_per_atom": 0.71, "dimensions_of_bonding": 3, "is_polar": false, "nearest_neighbours_Å": {"Pt–Pt": 2.74, "Ti–Pt": 2.74, "Pt–Zn": 2.77}, "neighbours": {"Ti": "12 Pt (8 at 2.74 and 4 at 2.77 Å) [cuboctahedron]", "Pt1": "8 Pt at 2.74 Å and 4 Ti at 2.77 Å [cuboctahedron]", "Pt2": "4 Zn at 2.77 Å and 8 Pt at 2.77 Å [cuboctahedron]", "Pt3": "2 Ti at 2.74 Å, 8 Pt (2 at 2.74 and 6 at 2.77 Å) and 2 Zn at 2.77 Å [cuboctahedron]", "Zn": "12 Pt at 2.77 Å [cuboctahedron]"}, "shortest_distances_of_other_pairs_Å": {"Ti–Zn": 3.88, "Ti–Ti": 3.92, "Zn–Zn": 3.92}, "lowest_mixture_of_other_formulas": [{"formula": "Ti2Pt9Zn", "space_group": "P4/mmm", "share_of_atoms": 0.5, "formation_energy_eV_per_atom": -0.786, "structure_is_from": "Alexandria"}, {"formula": "TiPt9Zn2", "space_group": "P4/mmm", "share_of_atoms": 0.5, "formation_energy_eV_per_atom": -0.587, "structure_is_from": "Alexandria"}], "energy_above_that_mixture_meV_per_atom": -16}, "notes_on_the_results": {"notes": ["The relaxed crystal is itself among the listed phases, one from Alexandria.", "No lower state came from starting with parallel or opposed spins."]}, "run_times": {"relaxation_and_ground_state": ["The learned potential PET-MAD, first guess at the structure, which DFT may not use (8 atoms): 10 s on 4 vCPUs (Intel Xeon).", "Our DFT code, r²SCAN single point, 17 runs (8 atoms): from 7 s (294 k-points, light settings) to 17 s (294 k-points, spin-polarised, light settings) on 4 vCPUs (AMD EPYC), summing to 3.7 min.", "Our DFT code, r²SCAN relaxation (8 atoms, 294 k-points, 5 steps): 16 s on 4 vCPUs (AMD EPYC).", "Our DFT code, r²SCAN single point with band energies (8 atoms, 384 k-points, bands at 186 k-points): 10 s on 4 vCPUs (AMD EPYC).", "Our DFT code, r²SCAN single point with density of states (8 atoms, 144 k-points, 1,152-point k-mesh for the density of states): 15 s on 4 vCPUs (AMD EPYC).", "Our DFT code, r²SCAN+SOC single point with density of states (8 atoms, 144 k-points, 1,152-point k-mesh for the density of states): 18 s on 16 vCPUs (AMD EPYC).", "Together these used 23 vCPU-minutes."]}}